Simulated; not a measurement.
{"formula": "Ba3Bi2CdO9", "space_group": "P-3m1", "property": "optical response and colour of a metal", "method": {"name": "r²SCAN", "program": "dft", "known_error": "In our tests on 21 metals, its reflectance near 633 nm missed the measured one by 4 percentage points in the median, but by 19 to 28 in copper, TiN and AuAl₂, and in an earlier test by 38 in VN."}, "notes": ["The spectrum is that of independent particles, without local fields or spin–orbit coupling. The free electrons' damping isn't calculated, but taken as 0.1 eV. The transitions between bands are smeared by 0.1 eV, and their lifetimes, which would smooth peaks and dips, are left out.", "A reflectance is a flat surface's at normal incidence, and the colour is that of its mirror reflection in daylight. They and ε are means over polarisations. The film is free-standing and has that mean ε, and the sunlight is AM1.5G. The sphere is far smaller than the wavelength, and a value for a range is a mean over photon energy."], "caution": "Some of these results are doubtful; see the notes after them.", "values": {"unscreened_plasma_energy_of_free_electrons_eV": null, "polarisation_of_plasmon_and_onset": "none, as they are those of the mean ε", "lowest_plasmon_eV": null, "interband_onset_eV": null, "reflectance_percent": {"450 nm": 16, "550 nm": 15, "633 nm": 15, "650 nm": 16}, "permittivity_at_633_nm": {"ε1": 4.7, "ε2": 1.9}, "interband_ε2": {"0.5 eV": 1.0, "0.75 eV": 1.2, "1 eV": 1.7, "1.25 eV": 2.0, "1.5 eV": 1.9, "2 eV": 1.8, "3 eV": 1.6, "5 eV": 2.4}, "colour_CIELAB": {"L*": 46, "a*": 1, "b*": 0, "C*": 1}, "sunlight_absorbed_by_an_opaque_piece_percent": 84, "daylight_through_a_10_nm_film_percent": 80, "width_of_hyperbolic_range_eV": 0.0, "absorption_of_a_small_sphere_in_water_um2_per_um3": {"400 to 700 nm": 6.4, "700 to 1350 nm": 3.8}, "mean_interband_ε2_from_800_to_2500_nm": 1.6}, "structure": {"cell": {"a": 6.045, "c": 7.436}, "sites": [["Ba", "1a", 0, 0, 0], ["Ba", "2d", "1/3", "2/3", 0.3427], ["Bi", "2d", "1/3", "2/3", 0.8299], ["Cd", "1b", 0, 0, 0.5], ["O", "3e", 0.5, 0, 0], ["O", "6i", 0.1706, 0.8294, 0.6774]], "relaxed_in": "r²SCAN", "starting_structure": "a calculated one from the Alexandria database"}, "ground_state": {"method": "r²SCAN", "program": "dft", "energy_above_hull_meV_per_atom": 5, "magnetic_order": "none"}, "notes_on_the_results": {"notes": ["In this method it is a semimetal, whose few free carriers depend on how the Fermi level is smeared. Their plasma energy comes out about 1.2 eV (1.2 across c and 1.1 along c), which is too rough to count as a value, and the plasmon gets none either.", "Up to 8 eV, the mean ε₂ of the transitions between bands has local peaks of 2.0 at 1.3 eV, 3.0 at 4.0 eV and 4.6 at 7.6 eV. It is already over 1 at 0.3 eV, the lowest energy that is looked at, so no onset is given.", "Between 0.5 and 5 eV, a small sphere of it in water absorbs with its most prominent peak at 4.92 eV, where its cross-section for each volume is 25 μm² per μm³ and ε is 3.6 + 2.9i. The sphere's plasmon needs ε₁ near −3.5 and a small ε₂.", "The remaining notes are on the crystal's structure and ground state.", "The ground state's bands, in r²SCAN, touch or overlap only slightly, and that functional can close a real gap."]}, "run_times": {"this_property": ["r²SCAN single point with independent-particle optics (15 atoms, 288 k-points, 154 bands, k·p interpolation between the k-points): 3.9 min on 4 vCPUs (Intel Xeon)."]}}